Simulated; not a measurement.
{"formula": "Ba3Au2In4", "space_group": "C2/m", "property": "surface energy and work function", "of": {"face": "(0 0 1)", "terminations": ["In, with Ba at 0.80 Å beneath it as cut", "Au, with In at 0.77 Å beneath it as cut"]}, "method": {"name": "r²SCAN on a slab", "program": "dft", "known_error": "In our r²SCAN tests, work functions were 0.2 eV too low on average and up to 0.7 (37 faces of 16 crystals), and five elements' mean surface energies within 21% of measurement; compounds' are untested."}, "notes": ["The surface stress is rough: in our test on one face of a metal, it went from 0.8 to 1.9 N/m with the mesh and the thickness.", "The cut breaks 9.8 Ba–In (3.40 to 3.53 Å), 6.6 Ba–Au (3.48 Å), 3.3 Au–In (2.99 Å) and 3.3 In–In (3.38 Å) bonds per nm², for the two new faces together.", "The slab's two sides differ, so its energy and stress are their means, and any pair of numbers is in the order of the terminations.", "The slab is bare and stoichiometric. A learned potential (PET-OMat) chose its cut and starting positions, from which r²SCAN relaxed it, with its middle held. A reconstruction may have been missed, and no other thickness was tried.", "The values leave out spin–orbit coupling."], "caution": "Some of these results are doubtful; see the notes after them.", "structure": {"cell": {"a": 12.435, "b": 4.909, "c": 9.842, "beta": 111.12}, "sites": [["Ba", "2a", 0, 0, 0], ["Ba", "4i", 0.3137, 0, 0.3625], ["Au", "4i", 0.4017, 0, 0.7329], ["In", "4i", 0.0122, 0, 0.3509], ["In", "4i", 0.2525, 0, 0.9129]], "relaxed_in": "r²SCAN", "starting_structure": "a calculated one from the Alexandria database", "slab": {"atoms": 18, "thickness_A": 18.4, "surface_cell": {"a": 4.91, "b": 6.68, "gamma": 111.5}}}, "values": {"mean_surface_energy_J_per_m2": 0.47, "work_function_eV": [2.4, 3.31], "mean_tensile_surface_stress_averaged_over_directions_N_per_m": -0.2, "outer_atoms_move_out_from_slab_middle_A": [{"In": -1.03}, {"Au": -0.3}]}, "ground_state": {"method": "r²SCAN", "program": "dft", "energy_above_hull_meV_per_atom": 36, "magnetic_order": "none"}, "notes_on_the_results": {"notes": ["Relaxing forms new Au–In bonds of 2.92 Å in place of severed ones.", "It moves In atoms by up to 1.3 Å, so the values are of a face that has rearranged, and may no longer end as it was cut.", "Another cut of this face gives 0.58 J/m²."]}, "run_times": {"this_property": ["The learned potential PET-OMat, first guess at the structure, which DFT may not use (9 atoms): 10 s on 4 vCPUs (AMD EPYC).", "The learned potential PET-OMat, screening and relaxations of candidate slabs, 3 runs (at most 112 atoms): from 83 s (1 face) to 4.5 min (15 faces) on 16 vCPUs (AMD EPYC), summing to 7.8 min.", "r²SCAN relaxation in a fixed cell, 7 runs (cell with vacuum): from 47 s (18 atoms, 64 k-points, 8 steps) to 6.5 min (54 atoms, 16 k-points, 11 steps) on 16 vCPUs, summing to 21 min.", "r²SCAN single point, 12 runs: from 42 s (18 atoms, 121 k-points, cell with vacuum) to 3.1 min (54 atoms, 36 k-points, cell with vacuum) on 16 vCPUs, summing to 18 min.", "Together these used 13 vCPU-hours.", "These runs were for 7 cuts of its faces together."]}}